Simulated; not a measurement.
{"formula": "URhGa", "space_group": "P-62m", "property": "magnetic ground state among collinear orders", "method": {"name": "r²SCAN", "program": "dft", "known_error": "On compounds of Ce, Yb and the actinides in our tests, it told rightly whether a magnet has a net moment or is an antiferromagnet in 29 of 41, and gave moments to 30 of 43 that have no magnetic order."}, "notes": ["The moments are spins alone, and a site's is that within a sphere whose radius is about 0.4 of its atom's shortest bond.", "A label such as Rh1 counts that element's sites, in the structure's order.", "The values with spin–orbit coupling rest on a further run, with no atom moved and the spins started along c. All the others leave it out.", "A partly filled 5f shell has several states in r²SCAN, and a calculation can end in one that is up to 0.1 eV per atom above the lowest, with another gap and another ranking of the magnetic orders. In our tests, r²SCAN's volumes for metals with moments on uranium ran from 4% too small to 7% too large.", "The moments on uranium are the spins alone, without the orbital moment, which opposes the spin and is usually as large or larger. The real moments on uranium, and their order, may be quite different, and in many such metals they vanish.", "DFT can miss strong correlation in the 5f bands of uranium, so the real states at the Fermi level may be quite different.", "r²SCAN can give a metal moments that are too large, or that the real one lacks, and can choose the wrong order."], "caution": "Some of these results are doubtful; see the notes after them.", "values": {"magnetic_order": "antiferromagnetic", "kind_of_order_is_decided_in_this_method": true, "net_moment_μB_per_formula_unit": 0.0, "site_moments_μB": {"U": [1.99, -1.99, 1.96, -1.96], "Rh1": [0.08, -0.08]}, "with_spin_orbit": {"sizes_of_spin_moments_μB": {"U": 1.76}}, "without_it_on_the_same_k_points": {"sizes_of_spin_moments_μB": {"U": 1.98}}, "list_of_orders": [{"order": "spins opposed in 2/3 of the U–U pairs at 3.54 Å, all at 4.11 Å, 2/3 at 5.09 Å and 2/3 at 6.80 Å", "energy_meV_per_magnetic_atom": -6.9}, {"order": "parallel spins", "energy_meV_per_magnetic_atom": 0}, {"order": "spins opposed in 2/3 of the U–U pairs at 3.54 Å, all at 4.11 Å, none at 5.09 Å and 2/3 at 6.80 Å", "energy_meV_per_magnetic_atom": 0.3}, {"order": "the ground state's order (spins opposed in 2/3 of the U–U pairs at 3.54 Å, all at 4.11 Å, 2/3 at 5.09 Å and none at 6.80 Å)", "energy_meV_per_magnetic_atom": 2.3}]}, "measured": ["The measured magnetic order is ferromagnetic, at 2 K, by SQUID magnetometry, on a single crystal (Míšek et al., arXiv:1806.02686, 2018).", "The measured net moment is about 1.1 μB per formula unit, along c, at 2 K, by SQUID magnetometry, on a single crystal (Míšek et al., arXiv:1806.02686, 2018). In U the orbital moment opposes the spin and is often the larger, so the measured moment can't be compared with a calculated spin, and any nearness of the two is chance.", "A real order can be non-collinear, or repeat over a longer distance than any of the few arrangements that are calculated.", "A measured moment includes the orbital part, which a calculation without spin–orbit coupling leaves out.", "Measured: saturation moment per atom 0.39 μB (1.8 K, spontaneous magnetisation along c).", "Measured: saturation moment per atom 0.13 μB (Fe2P type, polycrystal, 4.2 K, spontaneous moment)."], "structure": {"cell": {"a": 6.96, "c": 4.026}, "sites": [["U", "3f", 0.4205, 0, 0], ["Rh", "1a", 0, 0, 0], ["Rh", "2d", "1/3", "2/3", 0.5], ["Ga", "3g", 0.7624, 0, 0.5]], "relaxed_in": "r²SCAN", "starting_structure": "a calculated one from the Materials Project"}, "ground_state": {"method": "r²SCAN", "program": "dft", "energy_above_hull_meV_per_atom": 0}, "notes_on_the_results": {"notes": ["By their coarse meshes of k-points, the list's energies can be several meV off.", "Spins are opposed in 2/3 of the U–U pairs at 3.61 Å and in all at 4.03 Å.", "This is the lowest state found from 11 collinear starts. The list's distances and energies, per U, are from rougher runs with fewer k-points, on the structure relaxed from parallel spins. With the two compared states relaxed and with the full k-points, this state lies 16.4 meV per U below parallel spins. The list leaves out further states, from +17.4 up.", "In its magnetic order, a distortion shifts atoms by up to 0.04 Å, which is averaged out in the structure that is given."]}}